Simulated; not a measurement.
{"formula": "TlCl", "space_group": "Cmcm", "property": "one free layer's structure and bands, and the energy to peel it off the crystal", "method": {"name": "r²SCAN+rVV10, with HSE06 for the gap that is marked so", "program": "dft", "known_error": "In our tests its exfoliation energies lay within the wide scatter of measurements for three crystals and 35% under the one measurement for a fourth, the gaps of 11 monolayers were on average a fifth narrower than tunnelling spectra give on a substrate (which itself narrows them), and the ionisation energies of three dichalcogenides were within 0.15 eV of the usual values on a substrate, so that with the narrow gaps their affinities came out 0.4 to 0.6 eV too large, while wide-gap BN's ionisation energy was 1.5 eV too small. Those tests were all without HSE06."}, "notes": ["Energies are for each Å² that the layer has in the crystal.", "The layer's other figures leave out spin–orbit coupling.", "The layer was relaxed with about 14 Å of vacuum between its images, keeping its symmetry, and wasn't tested for distortions or unstable vibrations. Its cell is converged to about 0.3% by its stress, with any steps made between relaxations in fixed cells.", "The space group and the ground state are the bulk crystal's, as are the sizes of the errors in the later notes, though their warnings about the method hold for the layer too.", "The remaining notes are on the crystal's structure and ground state.", "A real form can lie above another if it is made at high pressure or temperature. DFT can also misrank two forms, as r²SCAN puts rutile above anatase, and hcp Co above bcc.", "Without spin–orbit coupling, the gap in r²SCAN+rVV10 of a halide of Tl or Pb is typically about 10% too narrow.", "With spin–orbit coupling a gap in r²SCAN+rVV10 is usually too narrow, so it needn't be nearer the real one than the gap without."], "caution": "Some of these results are doubtful; see the notes after them.", "values": {"exfoliation_energy_meV_per_Å2": 21.1, "exfoliation_energy_meV_per_atom": 104, "layer_band_gap_eV": 3.88, "layer_gap_is_direct": true, "layer_valence_top_at": "a point 0.9 of the way from Γ to X", "layer_conduction_bottom_at": "a point 0.9 of the way from Γ to X", "layer_band_gap_hse06_eV": 4.3, "layer_band_gap_with_spin_orbit_eV": 3.61, "layer_ionisation_energy_eV": 5.69, "layer_electron_affinity_eV": 1.81, "layer_magnetic_order": "none", "layer_thickness_between_outermost_nuclei_Å": 3.46, "layer_strain_when_freed_percent": {"least": -8.5, "greatest": 5.9}, "layer_spacing_in_the_crystal_Å": 5.94, "shortest_contact_between_layers_Å": 3.56}, "structure": {"free_layer": {"layer_group_in_its_standard_setting": "p4/nmm", "cell": {"a": 4.377, "b": 4.377, "gamma": 90.0}, "columns": ["element", "x", "y", "height_Å"], "atoms": [["Tl", 0.5, 0.5, -1.732], ["Tl", 0.0, 0.0, 1.732], ["Cl", 0.0, 0.0, -1.18], ["Cl", 0.5, 0.5, 1.18]], "relaxed_in": "r²SCAN+rVV10"}, "bulk_crystal": {"cell": {"a": 4.131, "b": 11.875, "c": 4.788}, "sites": [["Tl", "4c", 0, 0.1107, 0.25], ["Cl", "4c", 0, 0.3606, 0.25]], "relaxed_in": "r²SCAN+rVV10", "starting_structure": "a calculated one from the Materials Project"}}, "ground_state": {"method": "r²SCAN+rVV10", "program": "dft", "energy_above_hull_meV_per_atom": 14, "magnetic_order": "none"}, "notes_on_the_results": {"notes": ["Where the edges lie is less sure than the gap, since other valleys may come close.", "In HSE06, by the DFT code, at the same positions and without spin–orbit coupling, the layer's gap is 4.30 eV, direct or nearly so. The crystal's gap in HSE06 is 3.02 eV.", "In the DFT code's r²SCAN+rVV10, the layer's gap is 3.61 eV with spin–orbit coupling and 3.88 eV without.", "The shortest contact between the crystal's layers is Tl–Tl, which may be partly a chemical bond, unlike those in the van der Waals crystals of our tests.", "The remaining notes are on the crystal's structure and ground state.", "The crystal lies 14 meV per atom above another structure of this formula, a measured one (COD 9008794) in space group Pm-3m."]}, "run_times": {"this_property": ["r²SCAN+rVV10 single point, 9 runs (4 atoms): from 5 s (36 k-points, cell with vacuum) to 8 s (150 k-points) on 4 vCPUs (AMD EPYC), summing to 57 s.", "r²SCAN+rVV10 relaxation in a fixed cell, 8 runs (4 atoms, 30 k-points, cell with vacuum): from 7 s (4 steps) to 10 s (3 steps) on 4 vCPUs (AMD EPYC), summing to 69 s.", "r²SCAN+rVV10 single point with band energies, 6 runs (4 atoms, cell with vacuum): from 8 s (32 k-points, bands at 42 k-points) to 12 s (36 k-points, bands at 74 k-points) on 4 vCPUs (AMD EPYC), summing to 56 s.", "HSE06 single point with band energies, 2 runs (4 atoms): 9 s (18 k-points, bands at 4 k-points) and 9 s (72 k-points, bands at 3 k-points) on 16 vCPUs (AMD EPYC).", "r²SCAN+rVV10+SOC single point with band energies, 2 runs (4 atoms, 32 k-points, cell with vacuum): 5 s (bands at 15 k-points) and 7 s (with a search for the band edges over many further k-points) on 16 vCPUs (AMD EPYC).", "Together these used 20 vCPU-minutes."]}}